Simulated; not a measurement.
{"formula": "HfZrRh4Zn2", "space_group": "P4/mmm", "property": "Bader charges", "method": {"name": "r²SCAN, with Bader's analysis of the density", "program": "our DFT code", "known_error": "In our tests on over 100 crystals, our DFT code's and VASP's mean charges of an element differed by 0.01 e in the median, and by about 0.3 e at most, in perchlorates, where our DFT code's match a calculation with all the electrons."}, "notes": ["A Bader charge is not an oxidation state: in a salt it's usually smaller, and in an alloy it also counts how the atoms share the space.", "Our own script averages the atoms' charges, and gives any maximum of the density on a bond between two like atoms of a non-metal or metalloid to those atoms.", "Electrons between the atoms, as in an electride, count as an atom's unless the density has a maximum there.", "The values leave out spin–orbit coupling."], "values": {"mean_charges_e": {"Hf": 1.74, "Zr": 1.71, "Rh": -0.98, "Zn": 0.24}, "mean_basin_volumes_Å3": {"Hf": 12.1, "Zr": 12.1, "Rh": 18.4, "Zn": 12.0}}, "structure": {"cell": {"a": 4.415, "c": 6.24}, "sites": [["Hf", "1a", 0, 0, 0], ["Zr", "1d", 0.5, 0.5, 0.5], ["Rh", "4i", 0, 0.5, 0.2482], ["Zn", "1b", 0, 0, 0.5], ["Zn", "1c", 0.5, 0.5, 0]], "relaxed_in": "r²SCAN", "starting_structure": "a calculated one from the Open Quantum Materials Database"}, "ground_state": {"method": "r²SCAN", "program": "our DFT code", "energy_above_hull_meV_per_atom": 0, "magnetic_order": "none"}, "run_times": {"this_property": ["Our DFT code, r²SCAN single point with Bader charges (8 atoms, 720 k-points): 21 s on 4 vCPUs (AMD EPYC)."]}}